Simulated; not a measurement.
{"formula": "CrVSe4", "space_group": "P2/m", "property": "band gap", "method": {"name": "HSE06, without phonons or spin–orbit coupling", "program": "dft", "known_error": "In our tests HSE06 left no gap in two magnets that are measured to have one of about 1 eV or more."}, "notes": ["The calculation keeps the crystal's symmetry, so it could miss a gap that needs orbitals or charges to order, or atoms to pair.", "The remaining notes are on the crystal's structure and ground state.", "r²SCAN+rVV10 can give a metal moments that are too large, or that the real one lacks, and can choose the wrong order."], "caution": "The crystal's structure or ground state is in some doubt; see the notes after the results.", "structure": {"cell": {"a": 5.874, "b": 3.364, "c": 6.626, "beta": 106.9}, "sites": [["Cr", "1a", 0, 0, 0], ["V", "1e", 0.5, 0.5, 0], ["Se", "2m", 0.2515, 0, 0.7567], ["Se", "2n", 0.2486, 0.5, 0.2435]], "relaxed_in": "r²SCAN+rVV10", "starting_structure": "a calculated one from the Alexandria database"}, "values": {"band_gap_eV": 0.0}, "ground_state": {"method": "r²SCAN+rVV10", "program": "dft", "energy_above_hull_meV_per_atom": 46, "band_gap_eV": 0.0, "magnetic_order": "antiferromagnetic"}, "notes_on_the_results": {"notes": ["The valence and conduction bands overlap, by at least 0.53 eV.", "The remaining notes are on the crystal's structure and ground state.", "In its magnetic order, a distortion strains the crystal by up to 0.6%, which is averaged out in the structure that is given.", "The ground state's bands, in r²SCAN+rVV10, touch or overlap only slightly, and that functional can close a real gap."]}, "run_times": {"this_property": ["HSE06 single point with band energies, 2 runs (12 atoms, 4×4×4 k-mesh, bands at 11 k-points, spin-polarised): 2.1 min each on 16 vCPUs (AMD EPYC).", "PBEsol+U single point, 8 runs (12 atoms, 12 k-points, spin-polarised): 8 to 22 s each on 4 vCPUs (AMD EPYC), summing to 1.9 min.", "PBEsol+U search for the lowest filling of the orbitals (12 atoms, 12 k-points, spin-polarised, light settings): 50 s on 4 vCPUs (AMD EPYC).", "Together these used 78 vCPU-minutes."]}}